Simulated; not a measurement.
{"formula": "Cd4TeSe3", "space_group": "R3m", "property": "Seebeck coefficient against doping and temperature", "of": {"carriers": "electrons"}, "method": {"name": "Boltzmann equation at a constant relaxation time, on r²SCAN's bands with spin–orbit coupling and without rVV10", "program": "The DFT code and BoltzTraP2 26.3.1", "known_error": "In our tests on 18 doped crystals with gaps under 1 eV in r²SCAN, it missed 76 measured coefficients by 24 μV/K in the median, and nine in ten by under 100."}, "notes": ["BoltzTraP2 interpolated the bands from 75 k-points that symmetry leaves distinct, and misses further points near the edges by about 1 meV.", "The undoped values hang on the gap, and the coefficient above all on the assumption that electrons and holes have the same relaxation time. At 300 K they hold only for a perfect crystal, since a real one's defects can outnumber so few carriers.", "Each mass is that of one parabolic band with as many electrons and the same conductivity or Seebeck coefficient. Those are of the electrons alone, and count the undoped crystal's own among them.", "The values without an axis are for grains of all orientations side by side.", "While one sign of carrier conducts, the coefficient depends on how the relaxation time changes with energy, and not on its length. The second set of values has scattering in proportion to the density of states, which in doped crystals missed measurements by more, nearly always falling short, and sometimes had the wrong sign.", "The highest power factor is sought among the dopings of 10¹⁷ to 10²¹ per cm³ that give the coefficient the carriers' own sign, and leave the Fermi level within 0.5 eV of the gap.", "Doping only moves the Fermi level in the static crystal's bands, which is crude at 10²¹ per cm³. Phonon drag and polarons are left out, and whether the crystal can be so doped or so heated isn't calculated.", "The remaining notes are on the crystal's structure and ground state.", "The ground state's two gaps alone don't show whether spin–orbit coupling has inverted the bands.", "With spin–orbit coupling a gap in r²SCAN+rVV10 is usually too narrow, unless the bands are inverted, so it needn't be nearer the real one than the gap without."], "caution": "Some of these results are doubtful; see the notes after them.", "values": {"net_doping_per_cm3": [1e+18, 1e+19, 1e+20, 1e+21], "seebeck_coefficient_microvolt_per_K": {"300 K": [-191, -65, null, null], "600 K": [-222, -122, null, null], "900 K": [-154, -158, null, null]}, "seebeck_coefficient_with_scattering_by_density_of_states_microvolt_per_K": {"300 K": [-136, -28, null, null], "600 K": [-196, -64, null, null], "900 K": [-170, -97, null, null]}, "seebeck_coefficient_by_axis_microvolt_per_K": {"a": {"300 K": [-190, -64, null, null], "600 K": [-202, -121, null, null], "900 K": [-116, -154, null, null]}, "c": {"300 K": [-194, -66, null, null], "600 K": [-267, -124, null, null], "900 K": [-252, -167, null, null]}}, "conductivity_over_relaxation_time_1e18_per_ohm_m_s": {"300 K": [0.28, 2.2, null, null], "600 K": [0.32, 2.1, null, null], "900 K": [0.78, 2.0, null, null]}, "conductivity_over_relaxation_time_by_axis_1e18_per_ohm_m_s": {"a": {"300 K": [0.28, 2.2, null, null], "600 K": [0.34, 2.1, null, null], "900 K": [0.83, 2.1, null, null]}, "c": {"300 K": [0.27, 2.2, null, null], "600 K": [0.3, 2.1, null, null], "900 K": [0.66, 2.0, null, null]}}, "undoped_seebeck_coefficient_microvolt_per_K": {"300 K": -255, "600 K": -159, "900 K": -133}, "undoped_seebeck_coefficient_with_scattering_by_density_of_states_microvolt_per_K": {"300 K": -450, "600 K": -244, "900 K": -180}, "undoped_seebeck_coefficient_by_axis_microvolt_per_K": {"a": {"300 K": -163, "600 K": -100, "900 K": -85}, "c": {"300 K": -529, "600 K": -325, "900 K": -265}}, "undoped_conductivity_over_relaxation_time_1e18_per_ohm_m_s": {"300 K": 0.0061, "600 K": 0.19, "900 K": 0.7}, "undoped_conductivity_over_relaxation_time_by_axis_1e18_per_ohm_m_s": {"a": {"300 K": 0.0069, "600 K": 0.21, "900 K": 0.76}, "c": {"300 K": 0.0046, "600 K": 0.15, "900 K": 0.56}}, "undoped_carriers_of_each_sign_per_cm3": {"300 K": 1.6e+16, "600 K": 6.1e+17, "900 K": 2.7e+18}, "fermi_level_above_the_conduction_band_bottom_eV": {"300 K": [0.02, 0.16, null, null], "600 K": [-0.02, 0.14, null, null], "900 K": [-0.01, 0.11, null, null]}, "conductivity_mass_in_electron_masses": {"300 K": [0.1, 0.13, null, null], "600 K": [0.12, 0.13, null, null], "900 K": [0.13, 0.15, null, null]}, "seebeck_mass_in_electron_masses": {"300 K": [0.089, 0.1, null, null], "600 K": [0.097, 0.11, null, null], "900 K": [0.11, 0.11, null, null]}, "highest_power_factor_over_relaxation_time_1e10_W_per_m_K2_s": {"300 K": 1.1, "600 K": 3.1, "900 K": 5.7}, "doping_at_that_power_factor_per_cm3": {"300 K": 3e+18, "600 K": 1e+19, "900 K": 3e+19}, "seebeck_coefficient_at_that_power_factor_microvolt_per_K": {"300 K": -129, "600 K": -124, "900 K": -115}, "gap_of_these_bands_eV": 0.27}, "structure": {"cell": {"a": 4.388, "c": 42.991}, "sites": [["Cd", "3a", 0, 0, 0], ["Cd", "3a", 0, 0, 0.2419], ["Cd", "3a", 0, 0, 0.4943], ["Cd", "3a", 0, 0, 0.747], ["Te", "3a", 0, 0, 0.3074], ["Se", "3a", 0, 0, 0.0612], ["Se", "3a", 0, 0, 0.5559], ["Se", "3a", 0, 0, 0.8085]], "relaxed_in": "r²SCAN+rVV10", "starting_structure": "a calculated one from the Alexandria database"}, "ground_state": {"method": "r²SCAN+rVV10", "program": "dft", "energy_above_hull_meV_per_atom": 14, "magnetic_order": "none"}, "notes_on_the_results": {"notes": ["The undoped crystal's own electrons and holes change the coefficient by 10 μV/K or more up to 10¹⁸ per cm³ at 600 K and up to 10¹⁹ at 900 K, and the second set's often at heavier doping and lower temperature too. Those values hang on the gap, and on giving electrons and holes the same relaxation time. r²SCAN usually makes a gap too narrow. HSE06 gives these bands a gap of 0.63 eV.", "The bands have a gap of 0.27 eV, against a gap of 0.53 eV without spin–orbit coupling.", "Within 0.3 eV of their bottom, the conduction bands have minima at Γ (one valley).", "A null Seebeck coefficient at one doping is where the Fermi level would lie over 0.5 eV beyond the gap, which wasn't calculated.", "The remaining notes are on the crystal's structure and ground state.", "Another structure of this formula, one from the Materials Project in space group Pmm2, lies 6 meV per atom below the crystal.", "In r²SCAN+rVV10, a gap as narrow as this crystal's is often half the real one, or less."]}, "run_times": {"this_property": ["r²SCAN single point, 2 runs (8 atoms): 10 s (49 k-points) and 12 s (196 k-points) on 4 vCPUs (AMD EPYC).", "r²SCAN single point with band energies, 2 runs (8 atoms, 98 k-points): 12 s (bands at 3 k-points) and 22 s (bands at 59 k-points) on 4 vCPUs (AMD EPYC).", "r²SCAN+SOC single point with band energies, 4 runs (8 atoms, 100 k-points): from 13 s (bands at 12 k-points) to 21 s (bands at 36 k-points) on 16 vCPUs (AMD EPYC), summing to 70 s.", "BoltzTraP2, band interpolation and Boltzmann transport (8 atoms, 12 bands, 75 irreducible k-points): 6 s on 4 vCPUs (Intel Xeon).", "BoltzTraP2, band interpolation and search for valleys (8 atoms, 12 bands, 75 irreducible k-points): 6 s on 4 vCPUs (Intel Xeon).", "Together these used 23 vCPU-minutes."]}}